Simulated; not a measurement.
{"series": "on bare Ta(110): SiMe₃L dissociates at its bond to L", "what_changes": "the ligand L", "about": "These values are gathered from the members' own records, and the series may have further members that aren't given here. A pair of members is compared in the methods that have both. The methods disagree on it if two put it in opposite orders, each by more than any stated margin, and it's otherwise too close to tell if one is within that margin. Signs are counted likewise. A percentage is null where the mean size is within the margin. Agreement between methods doesn't show that they're right.", "quantities": [{"quantity": "the reaction energy, in eV", "methods_and_checks": ["Plane-wave PAW DFT on slabs in the DFT code, with no zero-point terms. A learned potential proposed the structures, r²SCAN+rVV10 converged them, and any other method is a single point on those. This sort of step missed our check against measurements. Against 10 barriers from the gas to the dissociation of H₂, CH₄ and NH₃ on elemental metals, derived from experiments, r²SCAN+rVV10 was off by 0.34 eV on average (55% of their mean size), and too low in 9. Of 24 differences over 0.3 eV between those cases, r²SCAN+rVV10 had the right sign in 24, and was off by 0.26 eV (35%) on average. Most of the references are for a rigid face, where ours relaxes. That of H₂ on Ru is on the way in from the gas, where ours is a later saddle. No precursor was checked. RPBE has no dispersion term, so can put a state that dispersion binds, as it does a large adsorbed molecule, far too high. The methods' agreement is therefore also counted without it."], "members": [{"member": "H", "r²SCAN+rVV10": -2.54, "rev-vdW-DF2": -2.03, "RPBE": -0.98}, {"member": "NMe₂", "r²SCAN+rVV10": -2.4, "rev-vdW-DF2": -1.89, "RPBE": -0.33}], "agreement": {"margin": 0.03, "all methods but RPBE": {"on_each_member's_sign": {"agree": 2, "disagree": 0}, "on_each_pair's_order": {"agree": 1, "disagree": 0}}, "all methods": {"on_each_member's_sign": {"agree": 2, "disagree": 0}, "on_each_pair's_order": {"agree": 1, "disagree": 0}}, "rev-vdW-DF2 against r²SCAN+rVV10": {"on_each_member's_sign": {"agree": 2, "disagree": 0}, "on_each_pair's_order": {"agree": 1, "disagree": 0}, "mean_difference": 0.51, "mean_absolute_difference_as_percent_of_the_mean_size": 20.6, "mean_absolute_difference_in_changes_between_members_as_percent_of_their_mean_size": 0.0}, "RPBE against r²SCAN+rVV10": {"on_each_member's_sign": {"agree": 2, "disagree": 0}, "on_each_pair's_order": {"agree": 1, "disagree": 0}, "mean_difference": 1.81, "mean_absolute_difference_as_percent_of_the_mean_size": 73.5, "mean_absolute_difference_in_changes_between_members_as_percent_of_their_mean_size": 364.3}}}]}